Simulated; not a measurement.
{"material": "amorphous Si₃₆Al₃₅Ti₂₂P₇ oxide", "nominal_atomic_percent": {"Al": 12.24, "O": 65.03, "P": 2.45, "Si": 12.59, "Ti": 7.69}, "how_its_cells_were_made": "The learned potential PET-MAD-S 1.6 cooled 6 melts of about 100 atoms (starting temperature 3700 to 4000 K) at 81 to 89 K/ps, with its pressure corrected to DFT's, to 45% of their starting temperature, and then to 300 K in a few ps. VASP, in r²SCAN+rVV10 without spin, then relaxed each glass's atoms and volume at 0 K. Springs kept the hot anions from pairing. So fast a quench leaves more disorder than a real glass has, and the composition may really crystallise or unmix.", "cells": 6, "density": {"method": "The volume that VASP's r²SCAN+rVV10 gave after the learned potential's quench.", "known_error": "It was 4% from the measured density (root mean square) in 45 oxide glasses and dense films.", "g_per_cm3": 2.79}, "thermal_conductivity": {"method": "Calculated by the harmonic theory of Allen and Feldman, in r²SCAN+rVV10 without spin, by our plane-wave PAW DFT code. That relaxed each cell's atoms again at its volume, to 0.003 eV/Å, and found its force constants by perturbation theory, at 500 eV and Γ. They were interpolated to 4×4×4 wavevectors, with the long-ranged forces of the Born charges. A mode's diffusivity sums its couplings to the others by the heat flux, and we gave that sum's delta function a Gaussian's standard deviation of 1.4 meV, which is four spacings of the lower half of the modes. The modes have Bose–Einstein statistics, and the structure is frozen at every temperature. Anharmonicity, the long free paths of sound waves, any electrons' heat and a film's interfaces are left out.", "known_error": "It usually reads low, and it failed its check on films. For about 55 bulk oxide glasses at room temperature, it gave a median 0.8 of the measured value, and 0.65 to 1.1 for eight in ten. About a quarter of those were measured as diffusivities, which we multiplied by our own heat capacities. For 19 oxide and nitride films the median was 0.8 too, but that range was 0.5 to 1.6, and it predicted the changes between one laboratory's films no better than assuming none. In–Zn and In–Ga–Zn oxides read 0.45 to 0.75, and no oxide of Hf or Zr could be checked. Other temperatures are nearly unchecked, and the cold values can be much lower still, as Si₃N₄'s was at 100 K.", "numerical_tests": "In tests on three to fourteen oxide cells each, other k-points, a higher cutoff or HSE06 moved the value at 300 K by under 2%. Twice the atoms moved Al₂O₃'s by 2%, and SiO₂'s by −1 ± 8%. VASP's force constants, with our own sum, agreed within 3% in two cells.", "cautions": ["Some of these results are doubtful; see the notes after them."], "at_300_k_w_per_m_k": 0.946, "its_standard_error_over_the_cells": 0.02, "by_cell_at_300_k_w_per_m_k": {"1": 0.932, "2": 0.884, "3": 0.917, "4": 0.963, "5": 0.98, "6": 1.0}, "thermal_diffusivity_at_300_k_mm2_per_s": 0.465, "by_temperature_w_per_m_k": {"100 K": 0.457, "150 K": 0.645, "200 K": 0.778, "250 K": 0.874, "300 K": 0.946, "400 K": 1.04, "500 K": 1.1, "600 K": 1.14}, "notes_on_the_results": {"cautions": ["In cell 5, some interpolated modes away from Γ are imaginary, and are left out.", "In cell 5, halving or doubling the Gaussian changes the value at 100 K by 10%."]}}, "minimum_thermal_conductivity": {"method": "Cahill and Pohl's formula, for comparison, with the speeds of sound from Voigt's averages of VASP's r²SCAN+rVV10 elastic constants. For those a learned potential proposed how the ions follow a strain.", "known_error": "For about 75 oxides and nitrides, the value at 300 K was a median 1.0 times the measured one, and 0.7 to 1.6 for eight in ten. Such cells' Young's moduli average about a fifth under the measured ones, so the speeds are probably a tenth low.", "longitudinal_and_transverse_speeds_km_per_s": [5.9, 3.48], "at_300_k_w_per_m_k": 1.1, "at_high_temperature_w_per_m_k": 1.3}, "thermodynamics": {"method": "Our harmonic sums over the same r²SCAN+rVV10 modes of our DFT code, at constant volume.", "known_error": "They weren't checked against measurements. They leave out anharmonicity, expansion, the glass transition and the configurational entropy.", "heat_capacity_j_per_g_k": {"100 K": 0.256, "150 K": 0.41, "200 K": 0.538, "250 K": 0.644, "300 K": 0.729, "400 K": 0.854, "500 K": 0.935, "600 K": 0.989}, "vibrational_entropy_at_300_k_j_per_k_and_mole_of_atoms": 14.8, "zero_point_energy_mev_per_atom": 94.2}, "vibrations": {"method": "Our sums over the same harmonic r²SCAN+rVV10 modes and Allen–Feldman diffusivities of our DFT code, with the cells pooled. A participation ratio is 1 where all atoms share a mode's energy equally.", "known_error": "They weren't checked against measurements. In four cells of various glasses, VASP's wavenumbers agreed within about 5 cm⁻¹ (root mean square). So small a cell describes the lowest band poorly, and overstates a localised mode's participation ratio.", "columns": ["per cent of the modes", "their mean diffusivity in mm²/s", "per cent of the conductivity at 300 K", "their mean participation ratio at Γ", "per cent of the infrared intensity at Γ, by the Born charges of every cell"], "by_wavenumber_per_cm": {"0 to 100": [5.3, 0.899, 15.9, 0.45, 0.2], "100 to 200": [12.9, 0.655, 27.3, 0.49, 1.1], "200 to 300": [14.0, 0.518, 21.8, 0.46, 3.1], "300 to 400": [13.7, 0.401, 14.9, 0.45, 7.5], "400 to 500": [10.6, 0.309, 7.7, 0.42, 9.7], "500 to 600": [8.6, 0.28, 4.7, 0.35, 9.1], "600 to 700": [7.9, 0.266, 3.4, 0.3, 10.5], "700 to 800": [6.5, 0.203, 1.7, 0.23, 10.7], "800 to 900": [4.7, 0.168, 0.8, 0.14, 11.4], "900 to 1000": [5.2, 0.188, 0.7, 0.13, 14.5], "1000 to 1100": [5.5, 0.194, 0.6, 0.14, 10.9], "1100 to 1200": [4.1, 0.205, 0.4, 0.1, 9.5], "1200 to 1300": [0.9, 0.152, 0.0, 0.04, 1.7]}}, "dielectric_response": {"method": "Perturbation theory in r²SCAN+rVV10 by our DFT code, on a shifted 2×2×2 mesh, with the ions' part from the harmonic modes at Γ. One soft mode can dominate that part in a cell, so these are medians over every cell.", "known_error": "These weren't themselves checked against measurements. In 356 oxide cells both constants were a median 2% above those of a method in VASP, whose static constant erred by about 25% against measured oxides. That one was 1.6 to 1.8 times too high for five of nine films with much La or Zr, and only 0.4 to 0.6 of the four highest measured constants, those of Nb₂O₅, SrTa₂O₆, LaLuO₃ and a bismuth borate.", "electronic_dielectric_constant": 2.85, "static_dielectric_constant": 7.27, "mean_born_charges_e": {"Al": 2.9, "O": -1.82, "P": 3.72, "Si": 3.38, "Ti": 4.06}}, "run_times": ["r²SCAN+rVV10 relaxation, perturbation theory with a field and Allen–Feldman sums in our DFT code, 6 runs (100 to 103 atoms): 411 to 493 s each on 16 vCPUs (AMD EPYC)."]}